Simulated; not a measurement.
{"formula": "SmRh2", "space_group": "Fd-3m", "property": "relaxed structure and ground state", "method": {"name": "r²SCAN+D3", "program": "our DFT code", "in_general": "The crystal is relaxed with density functional theory in our DFT code, a plane-wave PAW code, using r²SCAN+D3, with spin. That is r²SCAN, a meta-GGA functional, with the D3(BJ) correction for dispersion forces. DFT starts from a learned potential's guess (PET-MAD or PET-OMat) where that lies near the starting structure, and from the starting structure too where the guess goes far. A few collinear magnetic orders are tried wherever a moment survives, and the relaxation keeps the starting symmetry unless such an order lowers it. All this is at 0 K, for perfectly ordered crystals, without zero-point energy, spin–orbit coupling or a Hubbard U. D3 adds an attraction between pairs of atoms, whose strength goes by their elements and their numbers of neighbours. It is used with Becke–Johnson damping and without its three-body term. D4 has one, but its pair terms differ too, since they depend on charges and have other fitted numbers. In the binding between layers, chains or molecules, that difference outweighed the triples in about half of 38 crystals that we compared. For some elements the pairs' strength can change abruptly with the number of neighbours, which put steps of up to 75 meV per atom in the energies of their measured crystals as we scaled the cells. Such steps turned up with Cr, Mn, Fe, Co, Ni, Ge, Mo, Tc, Ru, Pd, In, Sn, W, Re, Tl and Pb, though seldom with some of them.", "caveats": ["Holding 4f in the core leaves false steps in formation energy. Beyond La's own error against measurement, our sesquioxides in plain r²SCAN are bound too weakly by 0.4 eV for each Pr, 0.25 for Nd and 0.1 for Sm, and too strongly by up to 0.1 for Tb to Er and 0.2 for Tm.", "The steps are smaller in alloys. The energy above competing phases mostly cancels these steps. A frozen 4f shell overstates the lanthanides' contraction. In our r²SCAN tests against measured cells, insulators' volumes were typically 2% too large with Pr or Nd and 1 to 2% too small with Dy to Tm, against 0.5% too large with Y, La or Lu.", "Our PAW files hold the 4f electrons of Sm in the core, as those of a trivalent ion, so its 4f moments and levels are left out unless a method treats that shell by name."]}, "notes": ["Sm is calculated as trivalent, with its 4f electrons held in the core, so their moment and levels are left out. Its PAW file is pslibrary's, regenerated by Quantum ESPRESSO 7.5's atomic code with an added f projector that was set by agreement with VASP.", "Holding 4f in the core leaves false steps in formation energy. Beyond La's own error against measurement, our sesquioxides in plain r²SCAN are bound too weakly by 0.4 eV for each Pr, 0.25 for Nd and 0.1 for Sm, and too strongly by up to 0.1 for Tb to Er and 0.2 for Tm. Gd's and Lu's, with 4f in the valence, are 0.15 and 0.2 too weak on that scale. The steps are smaller in alloys. The energy above competing phases mostly cancels these steps. A frozen 4f shell overstates the lanthanides' contraction. In our r²SCAN tests against measured cells, insulators' volumes were typically 2% too large with Pr or Nd and 1 to 2% too small with Dy to Tm, against 0.5% too large with Y, La or Lu."], "values": {"volume_Å3_per_atom": 17.69, "density_g_per_cm3": 11.14, "band_gap_eV": 0.0, "magnetic_order_without_4f_moments": "none"}, "structure": {"origin_choice": 2, "cell": {"a": 7.516}, "sites": [["Sm", "8a", 0.125, 0.125, 0.125], ["Rh", "16d", 0.5, 0.5, 0.5]], "relaxed_in": "r²SCAN+D3", "starting_structure": "a measured one from the Crystallography Open Database", "before_relaxation": {"space_group": "Fd-3m", "origin_choice": 2, "cell": {"a": 7.54}, "sites": [["Sm", "8a", 0.125, 0.125, 0.125], ["Rh", "16d", 0.5, 0.5, 0.5]]}}, "measured": ["Measured at an unlisted temperature: a = 7.540 Å (Zeitschrift für Metallkunde 64, 197, 1973; COD 1538084). The relaxed volume is 0.9% smaller."], "notes_on_the_results": {"notes": ["Relaxed SmRh₂: space group Fd-3m, 6 atoms in the primitive cell, 17.69 Å³ per atom, 11.14 g/cm³", "Neighbours: Sm has 12 Rh at 3.12 Å and 4 Sm at 3.25 Å. Rh has 6 Rh at 2.66 Å and 6 Sm at 3.12 Å [icosahedron].", "Formation energy: −0.758 eV per atom, from rhombohedral Sm (space group R-3m) and fcc Rh (space group Fm-3m).", "Magnetism: no moments. No lower state came from starting with parallel spins. Sm's 4f moment is left out, since its 4f electrons are held in the core.", "Band gap (r²SCAN+D3): none, so it is a metal. The density of states at the Fermi level, averaged over about 0.1 eV, is 0.44 per eV per atom."]}, "run_times": {"this_calculation": ["The learned potential PET-OMat, first guess at the structure, which DFT may not use (6 atoms): 7 s on 4 vCPUs (AMD EPYC).", "Our DFT code, r²SCAN+D3 single point, 5 runs (6 atoms): from 5 s (5×5×5 k-mesh, spin-polarised) to 8 s (7×7×7 k-mesh, spin-polarised, light settings) on 4 vCPUs (AMD EPYC), summing to 29 s.", "Our DFT code, r²SCAN+D3 relaxation (6 atoms, 7×7×7 k-mesh, 5 steps): 8 s on 4 vCPUs (AMD EPYC).", "Our DFT code, r²SCAN+D3 single point with band energies (6 atoms, 432 k-points, bands at 83 k-points): 12 s on 4 vCPUs (AMD EPYC).", "s-dftd3, D3 dispersion energies at several volumes (6 atoms): 1 s on 4 vCPUs (AMD EPYC).", "Together these used 3.8 vCPU-minutes."]}}